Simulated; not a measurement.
{"formula": "MnAuZn4", "space_group": "P6/mmm", "property": "magnetocrystalline anisotropy and orbital moments", "method": {"name": "r²SCAN with spin–orbit coupling, in the projected form, by second variation, summed by tetrahedra", "program": "dft", "known_error": "On 20 ferromagnetic metals in our tests, given their measured structures and orders, it had the measured easy direction for 16 and the anisotropy constant within a factor of two for 10, but another order can reverse its sign. r²SCAN has no unique form for spins that can tilt. On 60 random magnets with small cells, in the DFT code but with smearing, older PAW data and coarser k-meshes, the spin–orbit part in its multicollinear form, which we trust less, differed from the projected form's by a median of 21%, and had the other sign for 6. In the projected form, second variation came within 10% of self-consistent runs for 56 of the 58 of those that had both."}, "notes": ["These values belong to the calculated collinear order, which may well not be the real one, and another order would have others.", "With so heavy an element, second variation can be a third off a self-consistent result.", "The anisotropy is for 0 K, and includes the dipolar energy. We haven't tested the orbital moments against measurements.", "The remaining notes are on the crystal's structure and ground state.", "r²SCAN can give a metal moments that are too large, or that the real one lacks, and can choose the wrong order."], "caution": "The crystal's structure or ground state is in some doubt; see the notes after the results.", "values": {"anisotropy_constant_MJ_per_m3": -1.8, "anisotropy_energy_meV_per_magnetic_atom": -0.98, "easy_plane_at_right_angles_to": "c", "direction_is_clear_of_the_k_point_error": true, "orbital_moments_μB": {"spins along c": {"Mn": 0.012}, "spins along a": {"Mn": 0.007}}}, "structure": {"cell": {"a": 4.325, "c": 5.419}, "sites": [["Mn", "1a", 0, 0, 0], ["Au", "1b", 0, 0, 0.5], ["Zn", "4h", "1/3", "2/3", 0.2431]], "relaxed_in": "r²SCAN", "starting_structure": "a calculated one from the Alexandria database"}, "ground_state": {"method": "r²SCAN", "program": "dft", "energy_above_hull_meV_per_atom": 36, "magnetic_order": "antiferromagnetic", "kind_of_order_is_decided_in_this_method": false}, "notes_on_the_results": {"notes": ["In the calculated order, spins are parallel out to 4.33 Å, and opposed in all of the Mn–Mn pairs at 5.42 Å and in all at 6.93 Å. The real crystal's pattern can be another.", "Spin–orbit coupling is added to the collinear state by second variation. In r²SCAN the spin moments within atomic spheres are Mn ±3.89, Zn ±0.03 μB.", "The spins lie in the plane at right angles to c. Along c they cost 0.98 meV per magnetic atom more, so K = −1.80 MJ/m³, to within about 0.22 from the k-points and how they are summed.", "In meV per magnetic atom, the energy along a less that along c is made of −0.94 from spin–orbit coupling in second variation with smearing, +0.04 from removing the smearing and −0.08 from the dipolar fields between the atoms (without a sample's shape). Half the change in each element's spin–orbit energy is Mn −0.09, Au −0.82, Zn +0.03. That splits what two elements cause together equally between them, and would add up to the first part if second order were exact.", "Orbital moments are means over a site's atoms, projected on orthogonalised (Löwdin) atomic orbitals, in second variation, and positive where parallel to the atom's spin.", "The dipolar part is summed over the spin density of the run without spin–orbit coupling. It leaves out each atom's field on itself, taking an atom to be all the points that lie nearest to it.", "In its projected form, r²SCAN sees the spin density only along the direction that is being tested, so a tilt of the spins away from that direction has no exchange field.", "The finest k-mesh has 8,748 points. The directions' energies are summed on it by tetrahedra, which have no smearing but converge more slowly with the k-mesh. The density, the spin and orbital moments and the elements' shares have a Gaussian smearing of 0.1 eV. The PAW data and the cutoff, of 528 eV, are the defaults of the DFT code.", "The remaining notes are on the crystal's structure and ground state.", "The magnetic order is undecided, since the lowest states are too close to rank with confidence."]}, "run_times": {"this_property": ["r²SCAN single point (12 atoms, 324 k-points, spin-polarised): 16 s on 4 vCPUs (Intel Xeon).", "NumPy and SciPy, dipolar sum over the spin density: 6 s on 4 vCPUs (Intel Xeon).", "r²SCAN single point with force-theorem magnetic anisotropy, continued from the converged state, 2 runs (12 atoms, 324 k-points, spin-polarised): 2.6 min (2,592-point k-mesh for the non-self-consistent bands) and 4.4 min (8,748-point k-mesh for the non-self-consistent bands) on 4 vCPUs (Intel Xeon).", "Together these used 30 vCPU-minutes."]}}